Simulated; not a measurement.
{"formula": "CsPa2O6", "space_group": "Fd-3m", "property": "plasma frequency and Fermi velocity", "method": {"name": "r²SCAN", "program": "The DFT code and BoltzTraP2 26.3.1", "known_error": "In our tests on 28 metals, its plasma frequencies missed the measured ones by 13% in the median and were mostly too high, most of all in the magnets Fe and FeSn, at 1.7 and 2.6 times the measured."}, "notes": ["BoltzTraP2 interpolated the bands from 145 irreducible k-points. The sums over the Fermi surface are at 300 K, without spin–orbit coupling. The plasma frequency is Drude's, unscreened. All electrons are taken to have one mean free path λ, which isn't calculated. Correlations that make electrons heavier are left out.", "In reality an actinide's 5f bands are much changed by spin–orbit coupling and by correlation, which are left out, so these figures are only a rough guide wherever those bands reach the Fermi level.", "These are the figures of the magnetic order that is given, and can change much with that order.", "The remaining notes are on the crystal's structure and ground state.", "Few compounds of Pa have been made, so a missing competing phase is likelier than usual.", "Without a U, r²SCAN can turn an insulating oxide or halide with moments into a metal.", "r²SCAN can give a metal moments that are too large, or that the real one lacks, and can choose the wrong order."], "caution": "The crystal's structure or ground state is in some doubt; see the notes after the results.", "values": {"plasma_frequency_eV": 0.94, "rms_fermi_velocity_1e5_m_per_s": 1.11, "resistivity_times_mean_free_path_1e-16_ohm_m2": 69.9, "spin_polarisation_of_current_percent": -97}, "structure": {"origin_choice": 2, "cell": {"a": 11.411}, "sites": [["Cs", "8a", 0.125, 0.125, 0.125], ["Pa", "16d", 0.5, 0.5, 0.5], ["O", "48f", 0.4339, 0.125, 0.125]], "relaxed_in": "r²SCAN", "starting_structure": "a calculated one from the Alexandria database"}, "ground_state": {"method": "r²SCAN", "program": "dft", "energy_above_hull_meV_per_atom": 123, "magnetic_order": "ferromagnetic", "kind_of_order_is_decided_in_this_method": false}, "notes_on_the_results": {"notes": ["The mean plasma frequency is 0.11 eV for the majority spin and 0.93 eV for the minority spin, which add in squares. In these sums the two spins have 0.02 and 0.55 states per eV and atom, with root-mean-square velocities of 0.73 and 1.12 × 10⁵ m/s. With one relaxation time, the current's spin polarisation is 97%, in favour of the minority spin.", "The remaining notes are on the crystal's structure and ground state.", "The magnetic order is undecided, since the lowest states are too close to rank with confidence.", "The moments vanish in a run with spin–orbit coupling, so the magnetic order that is given may exist only without it."]}, "run_times": {"this_property": ["r²SCAN single point with band energies, 7 runs (18 atoms, 6×6×6 k-mesh, spin-polarised): from 22 s (bands at 29 k-points) to 1.8 min (bands at 320 k-points) on 16 vCPUs, summing to 4.7 min.", "BoltzTraP2, band interpolation and Boltzmann transport, 4 runs (18 atoms, 14 bands): from 3 s (16 irreducible k-points) to 5 s (145 irreducible k-points) on 4 vCPUs (AMD EPYC), summing to 15 s.", "Together these used 76 vCPU-minutes."]}}